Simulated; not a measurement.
{"formula": "Nb4Mo2C3As3", "space_group": "C2/c", "property": "plasma frequency and Fermi velocity", "method": {"name": "r²SCAN", "program": "The DFT code and BoltzTraP2 26.3.1", "known_error": "In our tests on 28 metals, its plasma frequencies missed the measured ones by 13% in the median and were mostly too high, most of all in the magnets Fe and FeSn, at 1.7 and 2.6 times the measured."}, "notes": ["BoltzTraP2 interpolated the bands from 11491 irreducible k-points. The sums over the Fermi surface are at 300 K, without spin–orbit coupling. The plasma frequency is Drude's, unscreened. All electrons are taken to have one mean free path λ, which isn't calculated. Correlations that make electrons heavier are left out."], "structure": {"cell": {"a": 9.892, "b": 5.712, "c": 12.353, "beta": 105.5}, "sites": [["Nb", "8f", 0.1157, 0.087, 0.0966], ["Nb", "8f", 0.2191, 0.0805, 0.4033], ["Mo", "8f", 0.0528, 0.4181, 0.9146], ["C", "4c", 0.25, 0.25, 0], ["C", "8f", 0.0854, 0.2453, 0.4999], ["As", "4e", 0, 0.899, 0.25], ["As", "8f", 0.1578, 0.4252, 0.2502]], "relaxed_in": "r²SCAN", "starting_structure": "a calculated one from the Open Quantum Materials Database"}, "values": {"plasma_frequency_eV": 2.91, "rms_fermi_velocity_1e5_m_per_s": 3.04, "resistivity_times_mean_free_path_1e-16_ohm_m2": 18.9, "lowest_plasma_frequency_eV": 2.66, "highest_plasma_frequency_eV": 3.04, "resistivity_times_mean_free_path_along_best_axis_1e-16_ohm_m2": 17.1, "resistivity_times_mean_free_path_along_worst_axis_1e-16_ohm_m2": 23.4}, "ground_state": {"method": "r²SCAN", "program": "dft", "energy_above_hull_meV_per_atom": 46, "magnetic_order": "none"}, "notes_on_the_results": {"notes": ["The plasma frequency is 3.04 eV along b, 3.02 along a and 2.66 normal to the ab plane, with a root mean square of 2.91. On their own k-mesh, these sums have 0.49 states per eV and atom at the Fermi level.", "The resistivity times λ is 17.1 × 10⁻¹⁶ Ω m² along b, 17.3 along a and 23.4 normal to the ab plane, with a harmonic mean of 18.9."]}, "run_times": {"this_property": ["r²SCAN single point with band energies, 27 runs (24 atoms, 144 k-points): from 55 s (bands at 179 k-points) to 3.2 min (bands at 957 k-points) on 16 vCPUs (Intel Xeon), summing to 48 min.", "BoltzTraP2, band interpolation and Boltzmann transport, 4 runs (24 atoms, 10 bands): from 2 s (72 irreducible k-points) to 9 s (1,392 irreducible k-points) on 4 vCPUs (AMD EPYC), summing to 16 s.", "BoltzTraP2, band interpolation and Boltzmann transport, 2 runs (24 atoms, 10 bands): 29 s (3,944 irreducible k-points) and 5.0 min (11,491 irreducible k-points) on 32 vCPUs (AMD EPYC).", "Together these used 16 vCPU-hours."]}}